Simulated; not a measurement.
{"formula": "Mg3Ni2AuIn3", "space_group": "P-62m", "property": "orbital make-up of the electronic states", "method": {"name": "r²SCAN, with Löwdin's projections of the states", "program": "our DFT code", "known_error": "In our tests on 61 crystals, our DFT code and VASP agreed within 0.05 eV on a centre and 1 point on a share nine times in ten, but another choice of orbitals often changes a share by 10 to 60% of itself, and typically moves a centre by 0.1 eV, or by 0.3 for an early metal's d and 0.7 for a metal's p."}, "notes": ["Our DFT code projects the states on free atoms' orbitals, made orthogonal by Löwdin's method, and our own script averages over energy, so counts and shares are approximate.", "A shell's centre is the mean energy of the middle 80% of its filled states, over all its element's atoms, and its marks are the means around their 10% and 90% points. Its count includes its share of the bonds, so a formally empty shell has one too.", "Energies are from the Fermi level, and states are counted down to −12 eV, or −17 for In 5s and In 5p. A shell may have gaps between its marks, so its centre is a mean and needn't be a level. Weight in a distant band can pull a mark far out, and the centre too.", "Densities of states are of both spins, and are converged to about 5%, except beside narrow peaks and in dips. Those at the Fermi level are averaged over about 0.1 eV, so beside a steep edge they take in its tail.", "The rest of the states lies in shells that aren't named, such as most elements' outer s, or in no orbital, as between the atoms. Most metals' empty p shells aren't projected on, so their neighbours' counts and shares take in part of that weight.", "These states are calculated without spin–orbit coupling, which would split Au 5d and In 5p."], "values": {"filled_shells": {"Ni 3d": {"electrons_per_atom": 9.0, "centre_eV": -1.53, "lower_mark_eV": -2.4, "upper_mark_eV": -0.8}, "Au 5d": {"electrons_per_atom": 9.7, "centre_eV": -5.54, "lower_mark_eV": -6.4, "upper_mark_eV": -4.4}, "In 5s": {"electrons_per_atom": 1.4, "centre_eV": -5.94, "lower_mark_eV": -8.6, "upper_mark_eV": -2.1}, "In 5p": {"electrons_per_atom": 2.8, "centre_eV": -3.22, "lower_mark_eV": -6.9, "upper_mark_eV": -0.6}}, "states_at_the_fermi_level_per_eV_per_atom": 0.26, "mean_states_per_eV_per_atom_in_ranges_from_the_fermi_level": {"−1.5 to 0 eV": 0.88, "−0.3 to 0 eV": 0.35, "0 to 0.3 eV": 0.21, "0 to 1.5 eV": 0.3}, "shares_at_the_fermi_level_percent": {"In 5p": 42, "Ni 3d": 29, "In 5s": 6, "Au 5d": 1, "the rest": 22}, "states_at_the_fermi_level_per_eV_per_atom_of_its_element": {"Ni 3d": 0.34, "Au 5d": 0.033, "In 5s": 0.045, "In 5p": 0.33}}, "structure": {"cell": {"a": 7.555, "c": 3.216}, "sites": [["Mg", "3f", 0.2854, 0, 0], ["Ni", "2c", "1/3", "2/3", 0], ["Au", "1b", 0, 0, 0.5], ["In", "3g", 0.6116, 0, 0.5]], "relaxed_in": "r²SCAN", "starting_structure": "a calculated one from the Alexandria database"}, "ground_state": {"method": "r²SCAN", "program": "our DFT code", "energy_above_hull_meV_per_atom": 103, "magnetic_order": "none"}, "notes_on_the_results": {"notes": ["Within 1.5 eV of the Fermi level the density of states, per eV and atom and averaged over about 0.1 eV, is highest (1.78) at −1.45 eV. It stays above half of that from −2.12 to −0.98 eV, which reaches beyond those 1.5 eV. Within 1.5 eV of the Fermi level it is lowest (0.20) at +0.15 eV."]}, "run_times": {"this_property": ["Our DFT code, r²SCAN single point with density of states (9 atoms, 396 k-points, 2,000-point k-mesh for the density of states): 19 s on 16 vCPUs (AMD EPYC)."]}}